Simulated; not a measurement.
{"material": "amorphous Al₄₉Si₂₈Hf₂₃ oxynitride with 43% N", "nominal_atomic_percent": {"Al": 20.05, "Hf": 9.41, "N": 25.41, "O": 33.68, "Si": 11.45}, "how_its_cells_were_made": "The learned potential PET-MAD-S 1.6 cooled 6 melts of about 100 atoms (starting temperature 3700 to 4400 K) at 81 to 96 K/ps, with its pressure corrected to DFT's, to 45% of their starting temperature, and then to 300 K in a few ps. VASP, in r²SCAN+rVV10 without spin, then relaxed each glass's atoms and volume at 0 K. Springs kept the hot anions from pairing. So fast a quench leaves more disorder than a real glass has, and the composition may really crystallise or unmix.", "cell": "Number 6 of 6. One cell's values scatter about the glass's.", "atoms_in_the_cell": {"Al": 19, "Hf": 9, "N": 25, "O": 33, "Si": 12}, "structure": {"method": "A learned potential's quench, last relaxed in r²SCAN+rVV10 by our DFT code.", "cubic_cell_side_angstrom": 10.342, "positions_angstrom": {"Al": [[7.75, 10.23, 2.79], [9.99, 8.2, 1.31], [1.82, 6.33, 7.72], [0.22, 1.52, 1.78], [0.79, 2.71, 9.28], [8.2, 3.54, 9.69], [7.86, 0.45, 8.76], [7.09, 5.55, 6.93], [1.75, 2.87, 3.62], [2.96, 4.98, 0.01], [6.19, 5.49, 3.99], [7.07, 2.97, 5.27], [4.87, 1.44, 3.84], [1.42, 1.37, 6.4], [4.59, 1.86, 6.88], [7.0, 7.57, 1.83], [7.2, 0.25, 5.77], [3.92, 4.15, 2.93], [3.0, 9.68, 7.3]], "Hf": [[2.71, 7.89, 0.09], [9.34, 4.61, 2.48], [5.28, 10.3, 0.92], [5.39, 8.77, 8.25], [8.88, 7.67, 4.36], [5.28, 8.7, 4.27], [9.12, 8.07, 7.73], [2.03, 9.67, 3.58], [1.57, 6.57, 2.86]], "N": [[8.11, 3.15, 3.71], [0.29, 1.34, 10.33], [0.76, 7.82, 7.49], [1.81, 9.95, 5.74], [9.31, 0.79, 2.96], [0.41, 3.29, 2.39], [1.72, 7.38, 4.82], [8.55, 1.58, 5.76], [7.29, 9.32, 4.41], [8.52, 6.57, 6.26], [8.15, 2.21, 8.47], [0.9, 8.91, 0.16], [3.27, 5.95, 6.62], [5.82, 1.56, 5.44], [9.83, 5.66, 4.14], [0.89, 5.18, 6.47], [9.2, 6.61, 9.26], [4.5, 8.69, 6.23], [5.74, 4.1, 2.89], [4.95, 6.71, 4.47], [7.06, 4.87, 8.81], [6.29, 1.27, 2.44], [1.67, 5.98, 9.5], [2.42, 4.84, 3.88], [10.27, 6.26, 1.36]], "O": [[4.41, 5.28, 9.43], [4.63, 8.68, 10.27], [2.95, 6.17, 1.34], [9.41, 9.9, 8.77], [4.03, 10.21, 3.67], [0.33, 2.35, 7.54], [3.36, 3.69, 1.28], [1.65, 1.02, 2.74], [7.01, 6.28, 0.73], [9.99, 4.12, 9.77], [7.41, 6.61, 3.27], [3.62, 1.02, 0.63], [7.84, 3.42, 1.09], [2.97, 2.05, 6.36], [9.71, 8.92, 5.71], [1.66, 0.22, 8.27], [6.55, 4.64, 5.52], [0.13, 8.33, 3.05], [5.23, 3.37, 7.53], [2.63, 8.35, 2.22], [5.8, 8.76, 2.21], [7.21, 9.83, 7.36], [3.23, 8.25, 8.42], [0.55, 2.23, 4.88], [4.48, 0.34, 7.89], [3.54, 2.55, 3.61], [5.77, 6.71, 7.19], [8.82, 4.02, 6.5], [8.31, 8.77, 1.67], [6.65, 0.07, 9.93], [7.12, 7.82, 8.92], [5.21, 2.89, 10.0], [2.51, 3.14, 9.48]], "Si": [[4.52, 6.93, 6.13], [9.34, 1.93, 4.2], [0.57, 10.24, 9.49], [3.68, 2.53, 0.16], [9.08, 2.5, 7.12], [6.9, 2.93, 2.41], [2.14, 5.66, 5.39], [0.98, 8.46, 5.96], [9.71, 5.33, 5.83], [5.41, 4.15, 8.91], [0.08, 5.78, 10.04], [7.54, 6.4, 9.57]]}}, "density": {"method": "The volume that VASP's r²SCAN+rVV10 gave after the learned potential's quench.", "known_error": "It was 4% from the measured density (root mean square) in 45 oxide glasses and dense films.", "g_per_cm3": 5.01}, "thermal_conductivity": {"method": "Calculated by the harmonic theory of Allen and Feldman, in r²SCAN+rVV10 without spin, by our plane-wave PAW DFT code. That relaxed the cell's atoms again at its volume, to 0.003 eV/Å, and found its force constants by perturbation theory, at 500 eV and Γ. They were interpolated to 4×4×4 wavevectors, with the long-ranged forces of the Born charges. A mode's diffusivity sums its couplings to the others by the heat flux, and we gave that sum's delta function a Gaussian's standard deviation of 1.5 meV, which is four spacings of the lower half of the modes. The modes have Bose–Einstein statistics, and the structure is frozen at every temperature. Anharmonicity, the long free paths of sound waves, any electrons' heat and a film's interfaces are left out.", "known_error": "It usually reads low, and it failed its check on films. For about 55 bulk oxide glasses at room temperature, it gave a median 0.8 of the measured value, and 0.65 to 1.1 for eight in ten. About a quarter of those were measured as diffusivities, which we multiplied by our own heat capacities. For 19 oxide and nitride films the median was 0.8 too, but that range was 0.5 to 1.6, and it predicted the changes between one laboratory's films no better than assuming none. In–Zn and In–Ga–Zn oxides read 0.45 to 0.75, and no oxide of Hf or Zr could be checked. Other temperatures are nearly unchecked, and the cold values can be much lower still, as Si₃N₄'s was at 100 K.", "at_300_k_w_per_m_k": 0.992, "along_x_y_and_z_at_300_k_w_per_m_k": [1.06, 0.883, 1.03], "by_temperature_w_per_m_k": {"100 K": 0.388, "150 K": 0.602, "200 K": 0.77, "250 K": 0.897, "300 K": 0.992, "400 K": 1.12, "500 K": 1.19, "600 K": 1.24}}, "dielectric_response": {"method": "Perturbation theory in r²SCAN+rVV10 by our DFT code, on a shifted 2×2×2 mesh, with the ions' part from the harmonic modes at Γ. One soft mode can dominate that part in a cell.", "known_error": "These weren't themselves checked against measurements. In 356 oxide cells both constants were a median 2% above those of a method in VASP, whose static constant erred by about 25% against measured oxides. That one was 1.6 to 1.8 times too high for five of nine films with much La or Zr, and only 0.4 to 0.6 of the four highest measured constants, those of Nb₂O₅, SrTa₂O₆, LaLuO₃ and a bismuth borate.", "electronic_dielectric_constant": 3.93, "static_dielectric_constant": 12.3, "mean_born_charges_e": {"Al": 2.9, "Hf": 4.48, "N": -2.47, "O": -2.16, "Si": 3.13}}, "run_times": ["r²SCAN+rVV10 relaxation, perturbation theory with a field and Allen–Feldman sums in our DFT code (98 atoms): 402 s on 16 vCPUs (AMD EPYC)."]}